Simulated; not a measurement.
{"formula": "Ag3SbO4", "space_group": "P4_122", "property": "orbital make-up of the electronic states", "method": {"name": "r²SCAN, with Löwdin's projections of the states", "program": "our DFT code", "known_error": "In our tests on 61 crystals, our DFT code and VASP agreed within 0.05 eV on a centre and 1 point on a share nine times in ten, but another choice of orbitals often changes a share by 10 to 60% of itself, and typically moves a centre by 0.1 eV, or by 0.3 for an early metal's d and 0.7 for a metal's p."}, "notes": ["Our DFT code projects the states on free atoms' orbitals, made orthogonal by Löwdin's method, and our own script averages over energy, so counts and shares are approximate.", "A shell's centre is the mean energy of the middle 80% of its filled states, over all its element's atoms, and its marks are the means around their 10% and 90% points. Its count includes its share of the bonds, so a formally empty shell has one too.", "What a shell has below the lowest energy that is counted, as in the 2s bands of N, O and F, is left out, so its count can be short.", "Energies are from the valence-band top, and states are counted down to −12 eV, or −17 for Sb 5s. A shell may have gaps between its marks, so its centre is a mean and needn't be a level. Weight in a distant band can pull a mark far out, and the centre too.", "The shares of the highest filled and the lowest empty state are means over any states that are degenerate with them. Those within 0.3 eV can differ, since a flatter band nearby can outweigh that state.", "These states are calculated without spin–orbit coupling, which would split Sb 5p.", "The remaining notes are on the crystal's structure and ground state.", "r²SCAN puts Cu's and Ag's filled d levels too high, so such a compound's gap is typically 0.8 to 1.5 eV too narrow, and can close."], "caution": "Some of these results are doubtful; see the notes after them.", "structure": {"cell": {"a": 7.147, "c": 8.737}, "sites": [["Ag", "4a", 0, 0.1809, 0], ["Ag", "4a", 0, 0.738, 0], ["Ag", "4b", 0.5, 0.7991, 0], ["Sb", "4b", 0.5, 0.279, 0], ["O", "8d", 0.0864, 0.3047, 0.7337], ["O", "8d", 0.3042, 0.4842, 0.9799]], "relaxed_in": "r²SCAN", "starting_structure": "a calculated one from the Materials Project"}, "values": {"filled_shells": {"Ag 4d": {"electrons_per_atom": 9.8, "centre_eV": -2.42, "lower_mark_eV": -4.1, "upper_mark_eV": -1.0}, "Sb 5s": {"electrons_per_atom": 0.7, "centre_eV": -8.94, "lower_mark_eV": -9.8, "upper_mark_eV": -6.4}, "Sb 5p": {"electrons_per_atom": 1.1, "centre_eV": -5.64, "lower_mark_eV": -6.6, "upper_mark_eV": -2.5}, "O 2p": {"electrons_per_atom": 5.1, "centre_eV": -3.64, "lower_mark_eV": -6.5, "upper_mark_eV": -0.9}}, "shares_within_0.3_eV_of_the_valence_band_top_percent": {"Ag 4d": 49, "O 2p": 45, "the rest": 5}, "shares_within_0.3_eV_of_the_conduction_band_bottom_percent": {"Ag 4d": 25, "O 2p": 20, "Sb 5s": 6, "the rest": 49}, "shares_of_the_highest_filled_state_percent": {"Ag 4d": 49, "O 2p": 46, "the rest": 4}, "shares_of_the_lowest_empty_state_percent": {"Ag 4d": 29, "O 2p": 16, "Sb 5s": 6, "the rest": 49}}, "ground_state": {"method": "r²SCAN", "program": "our DFT code", "energy_above_hull_meV_per_atom": 6, "magnetic_order": "none"}, "notes_on_the_results": {"notes": ["The rest of the states lies in shells that aren't named, such as most elements' outer s, or in no orbital, as between the atoms. At the conduction-band bottom it is so large that the named shells are a poor description. Most metals' empty p shells aren't projected on, so their neighbours' counts and shares take in part of that weight."]}, "run_times": {"this_property": ["Our DFT code, r²SCAN single point with density of states (32 atoms, 4×4×4 k-mesh, 448-point k-mesh for the density of states): 2.5 min on 16 vCPUs (AMD EPYC)."]}}